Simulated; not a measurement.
{"title": "The residual resistivity of NiSi (MnP type) with a long-range order of 0.75", "composition, at.%": {"Ni": 50.0, "Si": 50.0}, "the perfect crystal": "NiSi (MnP type), Pnma (62)", "series": ["The residual resistivity of NiSi (MnP type) as it loses its order", "The residual resistivity of silicides with a long-range order of about 0.75"], "method": "The Kubo–Greenwood formula, summed by our own script on the levels and velocities of plane-wave PAW DFT in VASP 6.6.1, in r²SCAN, PBEsol and LDA, all on structures that PBEsol relaxed at 400 eV on 2×2×2 k-points. Each method has one self-consistent run on each cell, on 8 other inequivalent k-points, at 400 eV, with a Gaussian smearing of 0.1 eV and the PBE PAW datasets Si and Ni. These cells have no spin, since PBEsol, begun with parallel moments, had kept none over 0.15 μB by the end of its relaxation, though its iterations can lose weak ones. A periodic cell conducts perfectly by itself, so each one's conductivity, as a mean over directions, was summed with an added scattering rate η of 0.1 to 0.5 eV (a Lorentzian's half width), and fitted to 1/(ρ + aη) + cη. The result is the cells' mean ρ, and the extrapolation is our own. The atoms are at rest, so it leaves out phonons, as well as grain boundaries, surfaces, spin–orbit coupling and localisation beyond the cell.", "structures found by": "Three supercells of different shapes each had 96 Ni and 96 Si sites. In each, 12 random atoms of each element swapped places. The long-range order is 1 less the shares of each element's sites that hold the other, so that 0 is random. Each cell was shaken and relaxed on the learned potential PET-MAD, and PBEsol then relaxed its atoms and its cell. The disorder is frozen in, and wasn't annealed. We didn't calculate whether the crystal would hold so much, or would hold it in this form, so a real film may instead have other defects, clusters or a second phase.", "our tests": "We compared about 680 of our results with about 3 defects for each 100 sites, in PBEsol, with the dilute limit by another method and program, which they needn't match exactly. In hosts with ample carriers, about 530 defects with no spin gave a median of 0.99 times that limit, with four fifths between 0.78 and 1.22 times, and all between 0.3 and 2.5. Another 70 weak scatterers, whose limit is under 5 µΩ·cm, gave 0.8 to 2.3 times, and 34 that were run with spin 0.2 to 1.9. In semimetals and other hosts with few carriers, 46 gave 0.1 to 3.3 times. That leaves out the cases that we call unresolved and ten whose guests lay in another place, and no larger amount was compared. The functionals share these errors, so their spread is no bound on them.", "lab check": "This method narrowly passed its lab check on crystals. r²SCAN (or PBEsol, for three with moments) was off by a factor of 1.32 on average, where our limit for passing is 1.35, against the measured residual resistivities of 21 crystals with 2 to 26% of vacancies or solutes. It gave 0.6 to 1.3 times the measured value, but 3.5 times for one nitride whose perfect crystal is unstable. It put in the right order all ten pairs that differ only in amount, and whose measured values differ by over 20%. None had interstitials or exchanged atoms, and none was of NiAl, TiN, Ru, Mo, Rh or Ir.", "doubts": ["Some of these results are doubtful; see the notes after them."], "results": {"r²SCAN": {"the residual resistivity, in µΩ·cm": 109, "the same from each cell alone, µΩ·cm": [108, 105, 113], "the same from η of 0.2 to 0.6 eV, µΩ·cm": 113, "the same for the perfect crystal, which should give zero, µΩ·cm": 0.9, "states at the Fermi level, per eV and atom": 0.33, "the perfect crystal's states there": 0.26, "energy over the perfect crystal, eV per atom": 0.172}, "PBEsol": {"the residual resistivity, in µΩ·cm": 104, "the same from each cell alone, µΩ·cm": [103, 101, 107], "the same from η of 0.2 to 0.6 eV, µΩ·cm": 108, "the same for the perfect crystal, which should give zero, µΩ·cm": 1.0, "states at the Fermi level, per eV and atom": 0.35, "the perfect crystal's states there": 0.27, "energy over the perfect crystal, eV per atom": 0.161}, "LDA": {"the residual resistivity, in µΩ·cm": 102, "the same from each cell alone, µΩ·cm": [101, 99.4, 105], "the same from η of 0.2 to 0.6 eV, µΩ·cm": 106, "the same for the perfect crystal, which should give zero, µΩ·cm": 0.9, "states at the Fermi level, per eV and atom": 0.35, "the perfect crystal's states there": 0.27, "energy over the perfect crystal, eV per atom": 0.169}}, "the methods' range, as % of their mean": 7, "each element's rough share of the states at the Fermi level within the atoms' spheres, in r²SCAN, %": {"Ni": 82, "Si": 17}, "the relaxed cells, in PBEsol": {"density, g/cm³": 6.06, "the perfect crystal's density, g/cm³": 6.09, "swelling over the perfect crystal with as many sites, % by volume (unsure by 0.5 points or more)": 0.6, "the largest principal strain of any cell against the perfect crystal, at equal volumes, % (unsure by up to 2 points)": 10.2, "rms move of the atoms from their sites, Å": 0.48, "shortest and typical distance from an atom of the first element to the nearest of the second, Å": {"Ni–Ni": [2.33, 2.5], "Ni–Si": [2.14, 2.26], "Si–Si": [2.32, 2.58]}}, "the first cell": {"vectors, Å": [[-0.042, 7.172, -10.229], [-10.112, -7.328, -5.249], [-10.06, 7.315, 5.164]], "atoms, Å": [["Si", -15.2, 0.83, -1.85], ["Si", -14.46, 0.96, -4.57], ["Si", -13.49, 2.87, -1.89], ["Si", -11.04, 2.7, -0.36], ["Si", -11.96, 0.97, -2.96], ["Si", -14.27, 7.9, -9.17], ["Si", -11.17, 9.8, -5.87], ["Si", -11.83, 8.1, -8.07], ["Si", -13.45, 6.24, -7.18], ["Si", -10.91, 5.98, -5.65], ["Si", -11.72, 4.37, -8.45], ["Si", -14.3, 4.44, -4.69], ["Si", -13.22, 6.36, -2.03], ["Si", -11.73, 4.41, -2.94], ["Si", -14.3, 4.59, 0.8], ["Si", -11.79, 6.72, 3.08], ["Si", -12.01, 4.41, 1.93], ["Si", -14.17, 7.96, -4.9], ["Si", -3.16, 2.52, -7.26], ["Si", -10.67, 9.16, -1.29], ["Si", -9.64, -2.62, -4.52], ["Si", -8.31, -1.14, -1.91], ["Si", -5.76, -0.72, -0.88], ["Si", -6.86, -2.88, -3.05], ["Si", -5.1, 2.49, -8.74], ["Si", -9.15, 0.98, -9.89], ["Si", -8.37, 2.59, -7.2], ["Si", -5.83, 2.62, -5.26], ["Si", -6.67, 0.66, -8.28], ["Si", -9.83, 1.08, -1.67], ["Si", -9.24, 0.79, -4.69], ["Si", -8.18, 2.89, -2.29], ["Si", -5.85, 2.56, -0.73], ["Si", -6.63, 1.03, -3.13], ["Si", -9.18, 8.09, -9.5], ["Si", -8.24, 9.76, -6.96], ["Si", -6.72, 8.01, -8.18], ["Si", -9.14, 4.37, -9.97], ["Si", -8.45, 6.12, -7.25], ["Si", -6.14, 6.24, -5.32], ["Si", -6.63, 4.51, -8.44], ["Si", -9.13, 4.45, -4.53], ["Si", -8.58, 6.18, -1.57], ["Si", -5.9, 6.33, -0.62], ["Si", -9.93, 11.69, -6.92], ["Si", -9.13, 4.38, 0.48], ["Si", -8.2, 6.6, 3.05], ["Si", -16.23, 5.95, -10.71], ["Si", -6.7, 4.49, 2.12], ["Si", -9.64, 7.96, -4.65], ["Si", -8.33, 10.18, -2.1], ["Si", -16.12, 2.78, -5.6], ["Si", -6.83, 8.2, -2.98], ["Si", -8.95, 8.06, 0.87], ["Si", -18.34, 2.51, -1.91], ["Si", -15.9, 2.77, -0.41], ["Si", -16.0, 6.15, -8.29], ["Si", -9.27, 11.8, -4.18], ["Si", -18.67, 6.21, -7.25], ["Si", -15.99, 6.24, -5.61], ["Si", -3.86, 0.58, -2.0], ["Si", -2.52, 2.81, -4.43], ["Si", -10.27, -4.47, -8.51], ["Si", -4.18, 0.81, -4.52], ["Si", -2.93, 2.88, -1.47], ["Si", -4.13, 0.96, 0.45], ["Si", -13.75, 2.54, -12.32], ["Si", -10.86, 2.63, -10.95], ["Si", -11.86, 0.86, -13.46], ["Si", -5.06, 4.51, -6.59], ["Si", -4.13, 4.59, -10.02], ["Si", -3.43, 6.4, -7.25], ["Si", -11.23, -1.13, -11.21], ["Si", -1.83, 4.43, -8.39], ["Si", -10.3, -0.88, -8.81], ["Si", -4.25, 4.63, -4.11], ["Si", -13.53, -0.83, -7.12], ["Si", -11.15, -0.58, -5.44], ["Si", -11.86, -2.65, -8.04], ["Si", -14.39, -2.73, -4.56], ["Si", -13.58, -1.02, -1.9], ["Si", -11.01, -0.93, -0.71], ["Si", -11.93, -2.72, -3.2], ["Si", -13.44, 2.84, -9.73], ["Si", -4.56, 8.03, -4.57], ["Si", -13.72, 2.71, -7.31], ["Si", -10.99, 2.63, -5.67], ["Si", -11.92, 1.18, -8.43], ["Si", -9.67, -6.28, -4.95], ["Si", -6.05, 2.49, -11.41], ["Si", -17.39, 8.4, -8.36], ["Si", -7.51, -2.57, -5.95], ["Si", -9.4, -2.78, -10.0], ["Si", -8.38, -0.8, -7.24], ["Si", -5.79, -0.81, -5.56], ["Si", -16.69, 4.6, -3.1], ["Ni", -12.72, 2.74, -4.15], ["Ni", -10.22, 2.58, -3.48], ["Ni", -12.97, 0.9, -0.89], ["Ni", -15.26, 7.86, -7.05], ["Ni", -12.81, 2.6, 0.95], ["Ni", -10.11, 2.71, 1.82], ["Ni", -12.18, 7.79, -5.8], ["Ni", -13.44, 9.67, -6.82], ["Ni", -15.13, 4.5, -6.89], ["Ni", -12.59, 6.32, -9.32], ["Ni", -10.11, 6.14, -8.81], ["Ni", -12.56, 4.33, -6.23], ["Ni", -14.63, 4.82, -9.52], ["Ni", -15.09, 4.62, -1.45], ["Ni", -12.71, 5.99, -4.24], ["Ni", -10.25, 6.05, -3.43], ["Ni", -12.51, 4.57, -0.73], ["Ni", -10.8, 6.59, -0.98], ["Ni", -4.85, 4.41, -12.12], ["Ni", -12.71, 6.4, 1.05], ["Ni", -10.12, 6.1, 1.57], ["Ni", -12.24, 11.84, -6.03], ["Ni", -10.28, 13.44, -5.57], ["Ni", -4.97, 0.98, -6.75], ["Ni", -12.96, 9.99, -4.36], ["Ni", -10.4, 9.97, -3.64], ["Ni", -12.68, 8.14, -0.83], ["Ni", -11.79, 8.04, -3.13], ["Ni", -10.17, 4.49, -12.05], ["Ni", -7.65, -0.96, -4.15], ["Ni", -5.21, -0.84, -3.31], ["Ni", -7.13, 4.47, -10.98], ["Ni", -10.15, 0.84, -6.89], ["Ni", -7.39, 2.54, -9.4], ["Ni", -7.42, 0.82, -6.09], ["Ni", -7.88, 2.54, -4.47], ["Ni", -4.56, 2.51, -3.1], ["Ni", -7.6, 0.95, -1.06], ["Ni", -9.95, 7.9, -6.86], ["Ni", -7.59, 2.67, 0.95], ["Ni", -5.21, 2.66, 1.63], ["Ni", -7.61, 7.83, -6.02], ["Ni", -6.05, 9.87, -5.9], ["Ni", -9.99, 4.33, -6.83], ["Ni", -7.61, 6.33, -9.47], ["Ni", -5.14, 6.3, -8.84], ["Ni", -7.44, 4.4, -6.12], ["Ni", -9.94, 4.28, -1.62], ["Ni", -7.84, 6.36, -3.86], ["Ni", -5.3, 6.42, -3.15], ["Ni", -7.3, 4.44, -0.99], ["Ni", -6.49, 4.24, -3.49], ["Ni", -7.65, 6.15, 0.8], ["Ni", -15.31, -0.93, -3.57], ["Ni", -7.78, 11.81, -5.98], ["Ni", -9.11, 8.11, -2.49], ["Ni", -7.99, 9.66, -4.38], ["Ni", -15.5, 2.55, -8.77], ["Ni", -7.42, 8.34, -0.68], ["Ni", -9.93, 8.16, 3.12], ["Ni", -17.9, 3.0, -4.11], ["Ni", -15.22, 2.79, -3.38], ["Ni", -17.2, 0.91, -0.77], ["Ni", -16.97, 0.92, -3.32], ["Ni", -10.23, 11.51, -1.63], ["Ni", -18.2, 6.51, -9.47], ["Ni", -17.63, 4.57, -6.14], ["Ni", -17.18, 4.36, -8.66], ["Ni", -1.99, 1.03, -0.54], ["Ni", -10.53, -4.34, -6.18], ["Ni", -11.12, 8.39, 0.87], ["Ni", -5.03, 7.86, -6.74], ["Ni", -12.84, -4.5, -4.26], ["Ni", -10.33, -4.56, -3.6], ["Ni", -12.69, 0.92, -11.09], ["Ni", -2.66, 6.3, -9.35], ["Ni", -10.5, -1.05, -13.58], ["Ni", -2.84, 4.51, -6.06], ["Ni", -4.78, 4.49, -1.54], ["Ni", -12.71, -0.91, -9.32], ["Ni", -12.47, -2.48, -5.83], ["Ni", -15.07, 4.46, -12.01], ["Ni", -12.87, -0.75, -4.08], ["Ni", -10.21, -0.7, -3.26], ["Ni", -12.62, 4.33, -11.16], ["Ni", -15.16, 0.96, -6.74], ["Ni", -10.07, 2.67, -8.72], ["Ni", -12.7, 1.04, -6.14], ["Ni", -10.1, 0.76, -11.95], ["Ni", -8.03, -4.35, -4.68], ["Ni", -15.3, 2.7, 1.7], ["Ni", -7.51, 0.58, -11.29], ["Ni", -8.38, 2.73, -12.27], ["Ni", -10.12, -2.03, -6.72], ["Ni", -7.74, -1.07, -9.4], ["Ni", -15.1, 6.32, -3.46]]}, "notes_on_the_results": {"doubts": ["In the relaxation up to 13% of a cell's atoms on sites moved by over 0.6 Å, so the lattice has partly rebuilt itself, and the name says only how it began.", "A cell changed its shape by 10%, which a film's surroundings might not allow.", "A relaxation stopped early, with forces of up to 0.13 eV/Å and pressures of up to 0.7 GPa."]}, "run_times": ["relaxations with the learned potential PET-MAD, and not DFT, 4 runs (192 atoms): 35 to 1,539 s each on 4 vCPUs (AMD EPYC, Intel Xeon).", "PBEsol test for moments, in VASP, 4 runs (192 atoms): 892 to 2,118 s each on 32 vCPUs (AMD EPYC, Intel Xeon).", "PBEsol relaxation, in VASP, 13 runs (192 atoms): 275 to 6,710 s each on 32 vCPUs (AMD EPYC, Intel Xeon).", "r²SCAN single point with optical matrix elements, in VASP, 6 runs (192 atoms): 1,381 to 3,458 s each on 32 vCPUs (AMD EPYC, Intel Xeon).", "PBEsol single point with optical matrix elements, in VASP, 6 runs (192 atoms): 1,158 to 1,924 s each on 32 vCPUs (AMD EPYC, Intel Xeon).", "LDA single point with optical matrix elements, in VASP, 6 runs (192 atoms): 884 to 2,401 s each on 32 vCPUs (AMD EPYC, Intel Xeon)."]}